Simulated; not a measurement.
{"formula": "Y2PdPt", "space_group": "Pmn2_1", "property": "optical response and colour of a metal", "method": {"name": "r²SCAN", "program": "dft", "known_error": "In our tests on 21 metals, its reflectance near 633 nm missed the measured one by 4 percentage points in the median, but by 19 to 28 in copper, TiN and AuAl₂, and in an earlier test by 38 in VN."}, "notes": ["The spectrum is that of independent particles, without local fields or spin–orbit coupling. The free electrons' damping isn't calculated, but taken as 0.1 eV. The transitions between bands are smeared by 0.1 eV, and their lifetimes, which would smooth peaks and dips, are left out.", "A reflectance is a flat surface's at normal incidence, and the colour is that of its mirror reflection in daylight. They and ε are means over polarisations. The film is free-standing and has that mean ε, and the sunlight is AM1.5G. The sphere is far smaller than the wavelength, and a value for a range is a mean over photon energy.", "The lowest plasmon is taken as the first energy at which ε₁ rises through zero with an ε₂ under 2, or under 5 if that zero is sharp. The strongest peak of energy loss can lie far higher. Over 8 eV ε₁ often grazes zero, so the plasmon can be many eV wide, and another zero could have counted. Its energy hasn't been tested against measurement."], "values": {"unscreened_plasma_energy_of_free_electrons_eV": 3.67, "least_unscreened_plasma_energy_over_polarisations_eV": 3.04, "polarisation_of_plasmon_and_onset": "along a", "lowest_plasmon_eV": 11.6, "interband_onset_eV": null, "reflectance_percent": {"450 nm": 47, "550 nm": 45, "633 nm": 48, "650 nm": 48}, "permittivity_at_633_nm": {"ε1": -0.29, "ε2": 14}, "interband_ε2": {"0.5 eV": 45, "0.75 eV": 47, "1 eV": 37, "1.25 eV": 25, "1.5 eV": 17, "2 eV": 14, "3 eV": 11, "5 eV": 7.4}, "plasmonic_quality_−ε1/ε2_at_633_nm": 0.02, "colour_CIELAB": {"L*": 73, "a*": 2, "b*": 0, "C*": 2}, "sunlight_absorbed_by_an_opaque_piece_percent": 44, "daylight_through_a_10_nm_film_percent": 33, "width_of_hyperbolic_range_eV": 0.0, "absorption_of_a_small_sphere_in_water_um2_per_um3": {"400 to 700 nm": 19, "700 to 1350 nm": 6.9}, "mean_interband_ε2_from_800_to_2500_nm": 34}, "structure": {"cell": {"a": 4.538, "b": 7.035, "c": 5.544}, "sites": [["Y", "2a", 0, 0.0631, 0], ["Y", "2a", 0, 0.5694, 0.2161], ["Pd", "2a", 0, 0.7067, 0.7046], ["Pt", "2a", 0, 0.2102, 0.5101]], "relaxed_in": "r²SCAN", "starting_structure": "a calculated one from the Open Quantum Materials Database"}, "ground_state": {"method": "r²SCAN", "program": "dft", "energy_above_hull_meV_per_atom": 0, "magnetic_order": "none"}, "notes_on_the_results": {"notes": ["The free electrons' plasma energy is 3.67 eV (4.1 along a, 3.8 along b and 3.0 along c). The plasmon is given for light polarised along a, where the crystal conducts best. That polarisation's ε₁ first rises through zero at 2.05 eV, but with an ε₂ of 9.5 that is too damped to count as a plasmon. The lowest zero that is sharp, or has little loss, is the plasmon at 11.60 eV.", "For light polarised along a, the ε₂ of the transitions between bands is already over 1 at 0.3 eV, the lowest energy that is looked at, so no onset is given. A clear window, in which it stays under 1 just above the plasmon, is looked for only where the plasmon lies under 5 eV.", "At 633 nm, by axis, ε is −0.75 + 9.9i along a, −1.5 + 19i along b and 1.3 + 14i along c. Depending on the polarisation, it reflects 44% along a, 54% along b and 46% along c, a contrast of 11 points by the unrounded values.", "The absorption of a small sphere of it in water has no strong, clear peak between 0.5 and 5 eV, but rises to 67 μm² per μm³ by 5 eV. The sphere's plasmon needs ε₁ near −3.5 and a small ε₂.", "From 1.85 eV to 3.78 eV, ε₁ is negative for one polarisation and positive for another, and that is the widest of several such stretches. But to count as hyperbolic it has to be larger in size than ε₂ in both, and no such range is 0.05 eV wide. Within that stretch it comes nearest at 2.26 eV, where ε is 2.6 + 9.5i along a, −3.9 + 13i along b and 4.1 + 14i along c."]}, "run_times": {"this_property": ["r²SCAN single point with independent-particle optics (8 atoms, 336 k-points, 168-point k-mesh for the optics, 151 bands, k·p interpolation between the k-points): 1.9 min on 4 vCPUs (AMD EPYC)."]}}